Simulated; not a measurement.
{"material": "amorphous P₀.₉B₀.₁O₂.₄ on 4H-SiC", "family": "amorphous insulators on GaN and silicon carbide", "design": {"channel": "4H-SiC", "host": "P", "guest": "B", "share": 0.1, "nitrogen": 0}, "what": "one periodic stack of amorphous P₀.₉B₀.₁O₂.₄ and 4H-SiC(0001), with two interfaces", "formula": "B3C120H24O84P27Si120", "method": "Quenched from the melt with the learned potential PET-MAD, and partly relaxed in r²SCAN with the channel's inner planes held. The barriers use this stack's line-up, HSE06 edges for the channel, and dielectric-dependent PBE0 edges for the vibrating glass. The channel is two mirrored halves, whose backs are capped with hydrogen and face each other across a gap.", "check_against_measurements": {"summary": "Barriers for holes were compared with 18 photoemission values from three groups, mostly of simple oxides on GaN. A change of insulator within one group's values was 0.63 eV off, against 1.03 eV for predicting no change, but among the metal oxides alone it was hardly better than predicting no change. Barriers for electrons failed the same check (1.6 eV off, no better than no change), and oxynitrides, the interface's own dipole and the other properties are unchecked.", "properties": {"barrier for holes": {"bar": "missed, with an error in a change of 0.63 eV, where 0.5 was allowed and predicting no change gives 1.03", "least_change_taken_as_resolved": "0.65 eV"}}, "failed": {"barrier for electrons": "an error in a change of 1.63 eV, against a bar of 0.50 and 1.60 for predicting no change"}}, "known_limit": "Against 12 measured cases on GaN and SiC, ten of this method's conduction edges were within about 0.8 eV, as often high as low. MgO's was about 3 eV too low, and that of an oxide of Al and Ti 1.5 eV too high. So a change in the barrier for electrons between insulators was no better than predicting none.", "caveats": ["By our own rule, a cell is partly crystallised if its cations' strongest Bragg peak is over half a perfect crystal's. Glassy ones have 0.15 to 0.4 of it, and some lie between.", "The hybrid's gaps of these glasses can miss those of real films by about 2 eV either way. Silica's is 9.9 eV against a measured 8.9 (Afanas'ev and Stesmans, 2000), and MgO's barriers on GaN are 2.3 eV for holes and 0.1 for electrons, against a measured 1.2 and 2.8 (Supardan and colleagues, 2019)."], "quench_ps": 13.8, "partly_crystallised": false, "strongest_bragg_peak_of_the_cations": 0.286, "barriers_ev": {"electrons": 5.322, "holes": 1.167}, "r2scan_gap_at_one_k_point_ev": 1.077, "largest_force_left_ev_angstrom": 1.441, "structure_from_learned_potential": {"lattice_angstrom": [[9.228, 5.328, 0.0], [-9.228, 5.328, 0.0], [0.0, 0.0, 48.198]], "sites_fractional": [["Si", 0.9973, 0.5075, 0.5688], ["Si", 0.1681, 0.8398, 0.5682], ["Si", 0.003, 0.001, 0.5679], ["Si", 0.1698, 0.3339, 0.568], ["Si", 0.3264, 0.6585, 0.5699], ["Si", 0.331, 0.1651, 0.568], ["Si", 0.5065, 0.5078, 0.5678], ["Si", 0.6705, 0.8341, 0.5665], ["Si", 0.5024, 0.0036, 0.5675], ["Si", 0.6646, 0.3274, 0.5681], ["Si", 0.8305, 0.6664, 0.5667], ["Si", 0.8279, 0.168, 0.5687], ["C", 0.1678, 0.6706, 0.5564], ["C", 0.335, 0.0019, 0.5548], ["C", 0.1667, 0.1682, 0.5549], ["C", 0.3354, 0.5003, 0.5556], ["C", 0.4969, 0.8297, 0.5577], ["C", 0.4994, 0.3348, 0.5571], ["C", 0.6678, 0.6684, 0.5531], ["C", 0.8362, 0.0045, 0.5561], ["C", 0.6664, 0.1663, 0.5533], ["C", 0.829, 0.4983, 0.5554], ["C", 0.9988, 0.8326, 0.5551], ["C", 0.0007, 0.3371, 0.5578], ["Si", 0.1672, 0.6677, 0.5165], ["Si", 0.3337, 0.0004, 0.5159], ["Si", 0.1666, 0.1671, 0.5159], ["Si", 0.334, 0.5003, 0.5162], ["Si", 0.4986, 0.832, 0.5168], ["Si", 0.4998, 0.3335, 0.5166], ["Si", 0.6668, 0.6667, 0.515], ["Si", 0.8341, 0.0011, 0.5163], ["Si", 0.6667, 0.1667, 0.5154], ["Si", 0.8325, 0.4994, 0.5161], ["Si", 0.9997, 0.8331, 0.5159], ["Si", 0.9998, 0.334, 0.5169], ["C", 0.1667, 0.5, 0.5034], ["C", 0.3333, 0.8333, 0.5034], ["C", 0.1667, 1.0, 0.5034], ["C", 0.3333, 0.3333, 0.5034], ["C", 0.5, 0.6667, 0.5034], ["C", 0.5, 0.1667, 0.5034], ["C", 0.6667, 0.5, 0.5034], ["C", 0.8333, 0.8333, 0.5034], ["C", 0.6667, 1.0, 0.5034], ["C", 0.8333, 0.3333, 0.5034], ["C", 0.0, 0.6667, 0.5034], ["C", 0.0, 0.1667, 0.5034], ["Si", 0.1667, 0.5, 0.4641], ["Si", 0.3333, 0.8333, 0.4641], ["Si", 0.1667, 1.0, 0.4641], ["Si", 0.3333, 0.3333, 0.4641], ["Si", 0.5, 0.6667, 0.4641], ["Si", 0.5, 0.1667, 0.4641], ["Si", 0.6667, 0.5, 0.4641], ["Si", 0.8333, 0.8333, 0.4641], ["Si", 0.6667, 1.0, 0.4641], ["Si", 0.8333, 0.3333, 0.4641], ["Si", 0.0, 0.6667, 0.4641], ["Si", 0.0, 0.1667, 0.4641], ["C", 0.1667, 0.6667, 0.451], ["C", 0.3333, 0.0, 0.451], ["C", 0.1667, 0.1667, 0.451], ["C", 0.3333, 0.5, 0.451], ["C", 0.5, 0.8333, 0.451], ["C", 0.5, 0.3333, 0.451], ["C", 0.6667, 0.6667, 0.451], ["C", 0.8333, 0.0, 0.451], ["C", 0.6667, 0.1667, 0.451], ["C", 0.8333, 0.5, 0.451], ["C", 0.0, 0.8333, 0.451], ["C", 0.0, 0.3333, 0.451], ["Si", 0.1667, 0.6667, 0.4118], ["Si", 0.3333, 0.0, 0.4118], ["Si", 0.1667, 0.1667, 0.4118], ["Si", 0.3333, 0.5, 0.4118], ["Si", 0.5, 0.8333, 0.4118], ["Si", 0.5, 0.3333, 0.4118], ["Si", 0.6667, 0.6667, 0.4118], ["Si", 0.8333, 0.0, 0.4118], ["Si", 0.6667, 0.1667, 0.4118], ["Si", 0.8333, 0.5, 0.4118], ["Si", 0.0, 0.8333, 0.4118], ["Si", 0.0, 0.3333, 0.4118], ["C", 1.0, 0.5, 0.3989], ["C", 0.1667, 0.8333, 0.3989], ["C", 0.0, 0.0, 0.3989], ["C", 0.1667, 0.3333, 0.3989], ["C", 0.3333, 0.6667, 0.3989], ["C", 0.3333, 0.1667, 0.3989], ["C", 0.5, 0.5, 0.3989], ["C", 0.6667, 0.8333, 0.3989], ["C", 0.5, 1.0, 0.3989], ["C", 0.6667, 0.3333, 0.3989], ["C", 0.8333, 0.6667, 0.3989], ["C", 0.8333, 0.1667, 0.3989], ["Si", 1.0, 0.5, 0.3596], ["Si", 0.1667, 0.8333, 0.3596], ["Si", 0.0, 0.0, 0.3596], ["Si", 0.1667, 0.3333, 0.3596], ["Si", 0.3333, 0.6667, 0.3596], ["Si", 0.3333, 0.1667, 0.3596], ["Si", 0.5, 0.5, 0.3596], ["Si", 0.6667, 0.8333, 0.3596], ["Si", 0.5, 1.0, 0.3596], ["Si", 0.6667, 0.3333, 0.3596], ["Si", 0.8333, 0.6667, 0.3596], ["Si", 0.8333, 0.1667, 0.3596], ["C", 0.1667, 0.6667, 0.3465], ["C", 0.3333, 0.0, 0.3465], ["C", 0.1667, 0.1667, 0.3465], ["C", 0.3333, 0.5, 0.3465], ["C", 0.5, 0.8333, 0.3465], ["C", 0.5, 0.3333, 0.3465], ["C", 0.6667, 0.6667, 0.3465], ["C", 0.8333, 0.0, 0.3465], ["C", 0.6667, 0.1667, 0.3465], ["C", 0.8333, 0.5, 0.3465], ["C", 0.0, 0.8333, 0.3465], ["C", 0.0, 0.3333, 0.3465], ["H", 0.1667, 0.6667, 0.3243], ["H", 0.3333, 0.0, 0.3243], ["H", 0.1667, 0.1667, 0.3243], ["H", 0.3333, 0.5, 0.3243], ["H", 0.5, 0.8333, 0.3243], ["H", 0.5, 0.3333, 0.3243], ["H", 0.6667, 0.6667, 0.3243], ["H", 0.8333, 0.0, 0.3243], ["H", 0.6667, 0.1667, 0.3243], ["H", 0.8333, 0.5, 0.3243], ["H", 0.0, 0.8333, 0.3243], ["H", 0.0, 0.3333, 0.3243], ["Si", 0.0048, 0.5071, 0.9987], ["Si", 0.1674, 0.8285, 0.9996], ["Si", 0.0009, 0.0014, 0.0017], ["Si", 0.1755, 0.3431, 0.0002], ["Si", 0.337, 0.6621, 0.0003], ["Si", 0.3331, 0.1703, 0.9994], ["Si", 0.4953, 0.5017, 0.9998], ["Si", 0.6701, 0.8386, 0.001], ["Si", 0.503, 0.005, 0.9992], ["Si", 0.6657, 0.3292, 0.9995], ["Si", 0.8292, 0.6664, 0.9994], ["Si", 0.8392, 0.168, 0.002], ["C", 0.1701, 0.6668, 0.0133], ["C", 0.333, 0.0008, 0.0116], ["C", 0.1669, 0.1688, 0.0127], ["C", 0.336, 0.5015, 0.0159], ["C", 0.5017, 0.837, 0.0119], ["C", 0.5018, 0.3348, 0.0123], ["C", 0.6662, 0.6691, 0.0125], ["C", 0.8358, 0.0012, 0.015], ["C", 0.6702, 0.1669, 0.0132], ["C", 0.833, 0.5002, 0.0114], ["C", 0.0004, 0.8324, 0.012], ["C", 0.0029, 0.3385, 0.0119], ["Si", 0.1672, 0.6662, 0.0522], ["Si", 0.3332, 0.0, 0.0518], ["Si", 0.1671, 0.1675, 0.0522], ["Si", 0.3337, 0.5002, 0.0533], ["Si", 0.5002, 0.8339, 0.0519], ["Si", 0.5001, 0.3337, 0.0519], ["Si", 0.6662, 0.6669, 0.0521], ["Si", 0.8335, 0.0, 0.0533], ["Si", 0.6671, 0.1665, 0.0525], ["Si", 0.8331, 0.4999, 0.0517], ["Si", 1.0, 0.8329, 0.0521], ["Si", 0.001, 0.3352, 0.052], ["C", 0.1667, 0.5, 0.0652], ["C", 0.3333, 0.8333, 0.0652], ["C", 0.1667, 1.0, 0.0652], ["C", 0.3333, 0.3333, 0.0652], ["C", 0.5, 0.6667, 0.0652], ["C", 0.5, 0.1667, 0.0652], ["C", 0.6667, 0.5, 0.0652], ["C", 0.8333, 0.8333, 0.0652], ["C", 0.6667, 1.0, 0.0652], ["C", 0.8333, 0.3333, 0.0652], ["C", 0.0, 0.6667, 0.0652], ["C", 0.0, 0.1667, 0.0652], ["Si", 0.1667, 0.5, 0.1045], ["Si", 0.3333, 0.8333, 0.1045], ["Si", 0.1667, 1.0, 0.1045], ["Si", 0.3333, 0.3333, 0.1045], ["Si", 0.5, 0.6667, 0.1045], ["Si", 0.5, 0.1667, 0.1045], ["Si", 0.6667, 0.5, 0.1045], ["Si", 0.8333, 0.8333, 0.1045], ["Si", 0.6667, 1.0, 0.1045], ["Si", 0.8333, 0.3333, 0.1045], ["Si", 0.0, 0.6667, 0.1045], ["Si", 0.0, 0.1667, 0.1045], ["C", 0.1667, 0.6667, 0.1176], ["C", 0.3333, 0.0, 0.1176], ["C", 0.1667, 0.1667, 0.1176], ["C", 0.3333, 0.5, 0.1176], ["C", 0.5, 0.8333, 0.1176], ["C", 0.5, 0.3333, 0.1176], ["C", 0.6667, 0.6667, 0.1176], ["C", 0.8333, 0.0, 0.1176], ["C", 0.6667, 0.1667, 0.1176], ["C", 0.8333, 0.5, 0.1176], ["C", 0.0, 0.8333, 0.1176], ["C", 0.0, 0.3333, 0.1176], ["Si", 0.1667, 0.6667, 0.1567], ["Si", 0.3333, 0.0, 0.1567], ["Si", 0.1667, 0.1667, 0.1567], ["Si", 0.3333, 0.5, 0.1567], ["Si", 0.5, 0.8333, 0.1567], ["Si", 0.5, 0.3333, 0.1567], ["Si", 0.6667, 0.6667, 0.1567], ["Si", 0.8333, 0.0, 0.1567], ["Si", 0.6667, 0.1667, 0.1567], ["Si", 0.8333, 0.5, 0.1567], ["Si", 0.0, 0.8333, 0.1567], ["Si", 0.0, 0.3333, 0.1567], ["C", 1.0, 0.5, 0.1697], ["C", 0.1667, 0.8333, 0.1697], ["C", 0.0, 0.0, 0.1697], ["C", 0.1667, 0.3333, 0.1697], ["C", 0.3333, 0.6667, 0.1697], ["C", 0.3333, 0.1667, 0.1697], ["C", 0.5, 0.5, 0.1697], ["C", 0.6667, 0.8333, 0.1697], ["C", 0.5, 1.0, 0.1697], ["C", 0.6667, 0.3333, 0.1697], ["C", 0.8333, 0.6667, 0.1697], ["C", 0.8333, 0.1667, 0.1697], ["Si", 1.0, 0.5, 0.209], ["Si", 0.1667, 0.8333, 0.209], ["Si", 0.0, 0.0, 0.209], ["Si", 0.1667, 0.3333, 0.209], ["Si", 0.3333, 0.6667, 0.209], ["Si", 0.3333, 0.1667, 0.209], ["Si", 0.5, 0.5, 0.209], ["Si", 0.6667, 0.8333, 0.209], ["Si", 0.5, 1.0, 0.209], ["Si", 0.6667, 0.3333, 0.209], ["Si", 0.8333, 0.6667, 0.209], ["Si", 0.8333, 0.1667, 0.209], ["C", 0.1667, 0.6667, 0.222], ["C", 0.3333, 0.0, 0.222], ["C", 0.1667, 0.1667, 0.222], ["C", 0.3333, 0.5, 0.222], ["C", 0.5, 0.8333, 0.222], ["C", 0.5, 0.3333, 0.222], ["C", 0.6667, 0.6667, 0.222], ["C", 0.8333, 0.0, 0.222], ["C", 0.6667, 0.1667, 0.222], ["C", 0.8333, 0.5, 0.222], ["C", 0.0, 0.8333, 0.222], ["C", 0.0, 0.3333, 0.222], ["H", 0.1667, 0.6667, 0.2442], ["H", 0.3333, 0.0, 0.2442], ["H", 0.1667, 0.1667, 0.2442], ["H", 0.3333, 0.5, 0.2442], ["H", 0.5, 0.8333, 0.2442], ["H", 0.5, 0.3333, 0.2442], ["H", 0.6667, 0.6667, 0.2442], ["H", 0.8333, 0.0, 0.2442], ["H", 0.6667, 0.1667, 0.2442], ["H", 0.8333, 0.5, 0.2442], ["H", 0.0, 0.8333, 0.2442], ["H", 0.0, 0.3333, 0.2442], ["O", 0.853, 0.1477, 0.9674], ["O", 0.9915, 0.9248, 0.7921], ["O", 0.8069, 0.6649, 0.6011], ["O", 0.1661, 0.011, 0.6461], ["P", 0.844, 0.009, 0.9557], ["O", 0.6972, 0.906, 0.6772], ["O", 0.3077, 0.4768, 0.6474], ["O", 0.5102, 0.6411, 0.8089], ["P", 0.5991, 0.1672, 0.9449], ["P", 0.2199, 0.4706, 0.6226], ["P", 0.9142, 0.4202, 0.7792], ["O", 0.2708, 0.5059, 0.7878], ["O", 0.6994, 0.7063, 0.6443], ["B", 0.0095, 0.6777, 0.7566], ["P", 0.592, 0.7855, 0.661], ["O", 0.6357, 0.8527, 0.8352], ["O", 0.7852, 0.6116, 0.7028], ["O", 0.6582, 0.2972, 0.6016], ["O", 0.0685, 0.5567, 0.6923], ["O", 0.3782, 0.0359, 0.733], ["O", 0.9891, 0.153, 0.702], ["O", 0.7025, 0.8746, 0.9663], ["O", 0.3196, 0.4145, 0.8309], ["O", 0.1687, 0.0692, 0.7152], ["P", 0.0088, 0.0464, 0.7167], ["O", 0.7031, 0.16, 0.9267], ["O", 0.0863, 0.27, 0.9148], ["O", 0.7934, 0.7588, 0.9193], ["O", 0.2388, 0.7393, 0.8216], ["O", 0.4778, 0.1723, 0.9276], ["O", 0.659, 0.3015, 0.9657], ["O", 0.9947, 0.7382, 0.8223], ["P", 0.0749, 0.0774, 0.7766], ["O", 0.2863, 0.6083, 0.6038], ["O", 0.6944, 0.821, 0.5997], ["O", 0.868, 0.0957, 0.8446], ["O", 0.9931, 0.5468, 0.6011], ["O", 0.3284, 0.2721, 0.9174], ["O", 0.0122, 0.5336, 0.9645], ["P", 0.2974, 0.1095, 0.7364], ["O", 0.0108, 0.9577, 0.8906], ["O", 0.2204, 0.0873, 0.7658], ["P", 0.2421, 0.3579, 0.9117], ["P", 0.3777, 0.4178, 0.7276], ["O", 0.439, 0.3978, 0.7854], ["O", 0.0945, 0.1999, 0.7928], ["O", 0.4911, 0.6272, 0.8583], ["O", 0.0497, 0.7842, 0.6862], ["O", 0.9744, 0.6815, 0.9279], ["O", 0.3315, 0.1843, 0.9659], ["O", 0.5225, 0.0276, 0.6009], ["O", 0.5042, 0.6385, 0.6792], ["O", 0.4717, 0.5058, 0.967], ["O", 0.1569, 0.8031, 0.9659], ["P", 0.984, 0.5242, 0.6341], ["O", 0.911, 0.8852, 0.7072], ["O", 0.5014, 0.4117, 0.6569], ["O", 0.9993, 0.5209, 0.8055], ["P", 0.0173, 0.8976, 0.8241], ["O", 0.976, 0.9997, 0.9668], ["B", 0.5417, 0.7053, 0.8344], ["P", 0.8117, 0.6333, 0.9338], ["O", 0.1514, 0.0111, 0.8356], ["O", 0.1699, 0.8712, 0.6017], ["O", 0.2978, 0.8071, 0.6797], ["O", 0.0308, 0.3871, 0.7653], ["O", 0.8151, 0.6699, 0.9656], ["O", 0.0315, 0.0038, 0.6016], ["O", 0.0971, 0.6741, 0.6448], ["P", 0.1021, 0.6917, 0.8078], ["O", 0.2266, 0.3752, 0.7421], ["O", 0.7795, 0.2915, 0.7852], ["O", 0.5036, 0.778, 0.637], ["O", 0.2847, 0.4078, 0.8802], ["O", 0.3261, 0.3979, 0.6954], ["O", 0.3438, 0.6395, 0.9676], ["P", 0.6555, 0.1604, 0.6169], ["O", 0.3933, 0.2807, 0.7323], ["O", 0.703, 0.4924, 0.9242], ["O", 0.6454, 0.1486, 0.6464], ["O", 0.509, 0.397, 0.8622], ["P", 0.7882, 0.9412, 0.8487], ["O", 0.3342, 0.5012, 0.9274], ["P", 0.1428, 0.7024, 0.68], ["O", 0.3049, 0.1414, 0.6017], ["P", 0.8687, 0.9041, 0.9022], ["O", 0.2355, 0.6235, 0.7449], ["O", 0.8468, 0.0083, 0.9241], ["O", 0.8387, 0.4426, 0.6446], ["P", 0.1691, 0.0064, 0.6163], ["O", 0.5376, 0.5485, 0.602], ["P", 0.6814, 0.683, 0.614], ["P", 0.9232, 0.7412, 0.7073], ["O", 0.1935, 0.3438, 0.6027], ["O", 0.07, 0.4306, 0.6338], ["P", 0.3195, 0.1427, 0.9342], ["O", 0.004, 0.7623, 0.7363], ["O", 0.109, 0.7486, 0.7774], ["O", 0.796, 0.1644, 0.6022], ["O", 0.5146, 0.03, 0.9653], ["B", 0.3389, 0.5065, 0.9571], ["P", 0.4268, 0.4779, 0.67], ["P", 0.0996, 0.6721, 0.9445], ["O", 0.2005, 0.6716, 0.9247], ["P", 0.1968, 0.488, 0.7586], ["O", 0.9788, 0.0398, 0.7496], ["P", 0.3902, 0.479, 0.8017], ["P", 0.4116, 0.4535, 0.8592], ["O", 0.865, 0.853, 0.8375], ["O", 0.9099, 0.5328, 0.7583], ["O", 0.4996, 0.5576, 0.7342], ["O", 0.7495, 0.8819, 0.8803], ["O", 0.206, 0.3745, 0.9678], ["O", 0.2042, 0.9981, 0.928]]}, "structure_after_r2scan": {"lattice_angstrom": [[9.228, 5.328, 0.0], [-9.228, 5.328, 0.0], [0.0, 0.0, 48.198]], "sites_fractional": [["Si", 0.9976, 0.5063, 0.5693], ["Si", 0.1672, 0.8371, 0.5684], ["Si", 0.0024, 0.9989, 0.5683], ["Si", 0.1686, 0.3305, 0.5675], ["Si", 0.3252, 0.6548, 0.57], ["Si", 0.3304, 0.163, 0.5685], ["Si", 0.5057, 0.5058, 0.5682], ["Si", 0.6701, 0.8318, 0.5676], ["Si", 0.5021, 0.0021, 0.5683], ["Si", 0.6653, 0.3269, 0.5685], ["Si", 0.8296, 0.6645, 0.5675], ["Si", 0.8281, 0.1663, 0.5688], ["C", 0.1677, 0.6689, 0.5564], ["C", 0.335, 0.0, 0.5551], ["C", 0.1662, 0.1654, 0.5547], ["C", 0.3349, 0.4979, 0.5553], ["C", 0.4968, 0.8281, 0.5582], ["C", 0.4992, 0.3331, 0.5574], ["C", 0.6673, 0.667, 0.5534], ["C", 0.8355, 0.0023, 0.5564], ["C", 0.6659, 0.1649, 0.5536], ["C", 0.8293, 0.4974, 0.5556], ["C", 0.9979, 0.8306, 0.5552], ["C", 0.0003, 0.3355, 0.5576], ["Si", 0.1672, 0.6675, 0.5167], ["Si", 0.3338, 0.0001, 0.5163], ["Si", 0.1665, 0.1664, 0.516], ["Si", 0.3341, 0.5, 0.5163], ["Si", 0.4986, 0.8317, 0.5171], ["Si", 0.4997, 0.3331, 0.5169], ["Si", 0.6668, 0.6665, 0.5154], ["Si", 0.8341, 0.0007, 0.5166], ["Si", 0.6665, 0.1665, 0.5157], ["Si", 0.8324, 0.4992, 0.5164], ["Si", 0.9994, 0.8326, 0.5162], ["Si", 0.9996, 0.3338, 0.517], ["C", 0.1667, 0.5, 0.5034], ["C", 0.3333, 0.8333, 0.5034], ["C", 0.1667, 1.0, 0.5034], ["C", 0.3333, 0.3333, 0.5034], ["C", 0.5, 0.6667, 0.5034], ["C", 0.5, 0.1667, 0.5034], ["C", 0.6667, 0.5, 0.5034], ["C", 0.8333, 0.8333, 0.5034], ["C", 0.6667, 1.0, 0.5034], ["C", 0.8333, 0.3333, 0.5034], ["C", 0.0, 0.6667, 0.5034], ["C", 0.0, 0.1667, 0.5034], ["Si", 0.1667, 0.5, 0.4641], ["Si", 0.3333, 0.8333, 0.4641], ["Si", 0.1667, 1.0, 0.4641], ["Si", 0.3333, 0.3333, 0.4641], ["Si", 0.5, 0.6667, 0.4641], ["Si", 0.5, 0.1667, 0.4641], ["Si", 0.6667, 0.5, 0.4641], ["Si", 0.8333, 0.8333, 0.4641], ["Si", 0.6667, 1.0, 0.4641], ["Si", 0.8333, 0.3333, 0.4641], ["Si", 0.0, 0.6667, 0.4641], ["Si", 0.0, 0.1667, 0.4641], ["C", 0.1667, 0.6667, 0.451], ["C", 0.3333, 0.0, 0.451], ["C", 0.1667, 0.1667, 0.451], ["C", 0.3333, 0.5, 0.451], ["C", 0.5, 0.8333, 0.451], ["C", 0.5, 0.3333, 0.451], ["C", 0.6667, 0.6667, 0.451], ["C", 0.8333, 0.0, 0.451], ["C", 0.6667, 0.1667, 0.451], ["C", 0.8333, 0.5, 0.451], ["C", 0.0, 0.8333, 0.451], ["C", 0.0, 0.3333, 0.451], ["Si", 0.1667, 0.6667, 0.4118], ["Si", 0.3333, 0.0, 0.4118], ["Si", 0.1667, 0.1667, 0.4118], ["Si", 0.3333, 0.5, 0.4118], ["Si", 0.5, 0.8333, 0.4118], ["Si", 0.5, 0.3333, 0.4118], ["Si", 0.6667, 0.6667, 0.4118], ["Si", 0.8333, 0.0, 0.4118], ["Si", 0.6667, 0.1667, 0.4118], ["Si", 0.8333, 0.5, 0.4118], ["Si", 0.0, 0.8333, 0.4118], ["Si", 0.0, 0.3333, 0.4118], ["C", 1.0, 0.5, 0.3989], ["C", 0.1667, 0.8333, 0.3989], ["C", 0.0, 0.0, 0.3989], ["C", 0.1667, 0.3333, 0.3989], ["C", 0.3333, 0.6667, 0.3989], ["C", 0.3333, 0.1667, 0.3989], ["C", 0.5, 0.5, 0.3989], ["C", 0.6667, 0.8333, 0.3989], ["C", 0.5, 1.0, 0.3989], ["C", 0.6667, 0.3333, 0.3989], ["C", 0.8333, 0.6667, 0.3989], ["C", 0.8333, 0.1667, 0.3989], ["Si", 1.0, 0.5, 0.3596], ["Si", 0.1667, 0.8333, 0.3596], ["Si", 0.0, 0.0, 0.3596], ["Si", 0.1667, 0.3333, 0.3596], ["Si", 0.3333, 0.6667, 0.3596], ["Si", 0.3333, 0.1667, 0.3596], ["Si", 0.5, 0.5, 0.3596], ["Si", 0.6667, 0.8333, 0.3596], ["Si", 0.5, 1.0, 0.3596], ["Si", 0.6667, 0.3333, 0.3596], ["Si", 0.8333, 0.6667, 0.3596], ["Si", 0.8333, 0.1667, 0.3596], ["C", 0.1667, 0.6667, 0.3465], ["C", 0.3333, 0.0, 0.3465], ["C", 0.1667, 0.1667, 0.3465], ["C", 0.3333, 0.5, 0.3465], ["C", 0.5, 0.8333, 0.3465], ["C", 0.5, 0.3333, 0.3465], ["C", 0.6667, 0.6667, 0.3465], ["C", 0.8333, 0.0, 0.3465], ["C", 0.6667, 0.1667, 0.3465], ["C", 0.8333, 0.5, 0.3465], ["C", 0.0, 0.8333, 0.3465], ["C", 0.0, 0.3333, 0.3465], ["H", 0.1667, 0.6667, 0.3243], ["H", 0.3333, 0.0, 0.3243], ["H", 0.1667, 0.1667, 0.3243], ["H", 0.3333, 0.5, 0.3243], ["H", 0.5, 0.8333, 0.3243], ["H", 0.5, 0.3333, 0.3243], ["H", 0.6667, 0.6667, 0.3243], ["H", 0.8333, 0.0, 0.3243], ["H", 0.6667, 0.1667, 0.3243], ["H", 0.8333, 0.5, 0.3243], ["H", 0.0, 0.8333, 0.3243], ["H", 0.0, 0.3333, 0.3243], ["Si", 0.003, 0.5055, 0.9988], ["Si", 0.1656, 0.8273, 0.9998], ["Si", 0.9984, 0.9995, 0.0014], ["Si", 0.1733, 0.3408, 0.0006], ["Si", 0.3348, 0.6609, 0.0004], ["Si", 0.3309, 0.1681, 0.9993], ["Si", 0.4939, 0.5001, 0.9997], ["Si", 0.6679, 0.8362, 0.001], ["Si", 0.5011, 0.0031, 0.9994], ["Si", 0.6637, 0.3273, 0.9996], ["Si", 0.8274, 0.664, 0.9996], ["Si", 0.8369, 0.1657, 0.0018], ["C", 0.1685, 0.6657, 0.0135], ["C", 0.3315, 0.9995, 0.0116], ["C", 0.1649, 0.1666, 0.0127], ["C", 0.3346, 0.5003, 0.0161], ["C", 0.5, 0.8355, 0.012], ["C", 0.4998, 0.3331, 0.0122], ["C", 0.6648, 0.6674, 0.0127], ["C", 0.834, 0.9996, 0.015], ["C", 0.6688, 0.1653, 0.0133], ["C", 0.8312, 0.4982, 0.0116], ["C", 0.9987, 0.8311, 0.012], ["C", 0.0007, 0.3365, 0.0119], ["Si", 0.167, 0.6659, 0.0521], ["Si", 0.3328, 0.9996, 0.0516], ["Si", 0.1666, 0.1669, 0.052], ["Si", 0.3336, 0.5, 0.0532], ["Si", 0.4997, 0.8336, 0.0518], ["Si", 0.4997, 0.3335, 0.0517], ["Si", 0.6658, 0.6665, 0.052], ["Si", 0.8333, 0.9998, 0.0532], ["Si", 0.667, 0.1662, 0.0523], ["Si", 0.8327, 0.4994, 0.0516], ["Si", 0.9996, 0.8327, 0.0519], ["Si", 0.0004, 0.3347, 0.0518], ["C", 0.1667, 0.5, 0.0652], ["C", 0.3333, 0.8333, 0.0652], ["C", 0.1667, 1.0, 0.0652], ["C", 0.3333, 0.3333, 0.0652], ["C", 0.5, 0.6667, 0.0652], ["C", 0.5, 0.1667, 0.0652], ["C", 0.6667, 0.5, 0.0652], ["C", 0.8333, 0.8333, 0.0652], ["C", 0.6667, 1.0, 0.0652], ["C", 0.8333, 0.3333, 0.0652], ["C", 0.0, 0.6667, 0.0652], ["C", 0.0, 0.1667, 0.0652], ["Si", 0.1667, 0.5, 0.1045], ["Si", 0.3333, 0.8333, 0.1045], ["Si", 0.1667, 1.0, 0.1045], ["Si", 0.3333, 0.3333, 0.1045], ["Si", 0.5, 0.6667, 0.1045], ["Si", 0.5, 0.1667, 0.1045], ["Si", 0.6667, 0.5, 0.1045], ["Si", 0.8333, 0.8333, 0.1045], ["Si", 0.6667, 1.0, 0.1045], ["Si", 0.8333, 0.3333, 0.1045], ["Si", 0.0, 0.6667, 0.1045], ["Si", 0.0, 0.1667, 0.1045], ["C", 0.1667, 0.6667, 0.1176], ["C", 0.3333, 0.0, 0.1176], ["C", 0.1667, 0.1667, 0.1176], ["C", 0.3333, 0.5, 0.1176], ["C", 0.5, 0.8333, 0.1176], ["C", 0.5, 0.3333, 0.1176], ["C", 0.6667, 0.6667, 0.1176], ["C", 0.8333, 0.0, 0.1176], ["C", 0.6667, 0.1667, 0.1176], ["C", 0.8333, 0.5, 0.1176], ["C", 0.0, 0.8333, 0.1176], ["C", 0.0, 0.3333, 0.1176], ["Si", 0.1667, 0.6667, 0.1567], ["Si", 0.3333, 0.0, 0.1567], ["Si", 0.1667, 0.1667, 0.1567], ["Si", 0.3333, 0.5, 0.1567], ["Si", 0.5, 0.8333, 0.1567], ["Si", 0.5, 0.3333, 0.1567], ["Si", 0.6667, 0.6667, 0.1567], ["Si", 0.8333, 0.0, 0.1567], ["Si", 0.6667, 0.1667, 0.1567], ["Si", 0.8333, 0.5, 0.1567], ["Si", 0.0, 0.8333, 0.1567], ["Si", 0.0, 0.3333, 0.1567], ["C", 1.0, 0.5, 0.1697], ["C", 0.1667, 0.8333, 0.1697], ["C", 0.0, 0.0, 0.1697], ["C", 0.1667, 0.3333, 0.1697], ["C", 0.3333, 0.6667, 0.1697], ["C", 0.3333, 0.1667, 0.1697], ["C", 0.5, 0.5, 0.1697], ["C", 0.6667, 0.8333, 0.1697], ["C", 0.5, 1.0, 0.1697], ["C", 0.6667, 0.3333, 0.1697], ["C", 0.8333, 0.6667, 0.1697], ["C", 0.8333, 0.1667, 0.1697], ["Si", 1.0, 0.5, 0.209], ["Si", 0.1667, 0.8333, 0.209], ["Si", 0.0, 0.0, 0.209], ["Si", 0.1667, 0.3333, 0.209], ["Si", 0.3333, 0.6667, 0.209], ["Si", 0.3333, 0.1667, 0.209], ["Si", 0.5, 0.5, 0.209], ["Si", 0.6667, 0.8333, 0.209], ["Si", 0.5, 1.0, 0.209], ["Si", 0.6667, 0.3333, 0.209], ["Si", 0.8333, 0.6667, 0.209], ["Si", 0.8333, 0.1667, 0.209], ["C", 0.1667, 0.6667, 0.222], ["C", 0.3333, 0.0, 0.222], ["C", 0.1667, 0.1667, 0.222], ["C", 0.3333, 0.5, 0.222], ["C", 0.5, 0.8333, 0.222], ["C", 0.5, 0.3333, 0.222], ["C", 0.6667, 0.6667, 0.222], ["C", 0.8333, 0.0, 0.222], ["C", 0.6667, 0.1667, 0.222], ["C", 0.8333, 0.5, 0.222], ["C", 0.0, 0.8333, 0.222], ["C", 0.0, 0.3333, 0.222], ["H", 0.1667, 0.6667, 0.2442], ["H", 0.3333, 0.0, 0.2442], ["H", 0.1667, 0.1667, 0.2442], ["H", 0.3333, 0.5, 0.2442], ["H", 0.5, 0.8333, 0.2442], ["H", 0.5, 0.3333, 0.2442], ["H", 0.6667, 0.6667, 0.2442], ["H", 0.8333, 0.0, 0.2442], ["H", 0.6667, 0.1667, 0.2442], ["H", 0.8333, 0.5, 0.2442], ["H", 0.0, 0.8333, 0.2442], ["H", 0.0, 0.3333, 0.2442], ["O", 0.8481, 0.1429, 0.9672], ["O", 0.9795, 0.8907, 0.7912], ["O", 0.8041, 0.6599, 0.6017], ["O", 0.1651, 0.0026, 0.6464], ["P", 0.8382, 0.0043, 0.9551], ["O", 0.6687, 0.8965, 0.6782], ["O", 0.3056, 0.4599, 0.6457], ["O", 0.4605, 0.6275, 0.8089], ["P", 0.5953, 0.1641, 0.9448], ["P", 0.2156, 0.4578, 0.6219], ["P", 0.8654, 0.3966, 0.7856], ["O", 0.223, 0.4867, 0.7871], ["O", 0.6889, 0.6901, 0.6454], ["B", 0.0452, 0.637, 0.7593], ["P", 0.5595, 0.7768, 0.6625], ["O", 0.612, 0.8316, 0.8354], ["O", 0.8338, 0.5657, 0.7068], ["O", 0.6629, 0.2992, 0.6021], ["O", 0.149, 0.5464, 0.6872], ["O", 0.4255, 0.0805, 0.739], ["O", 0.0034, 0.0994, 0.6975], ["O", 0.6979, 0.8709, 0.9666], ["O", 0.276, 0.4002, 0.8312], ["O", 0.1856, 0.0315, 0.7169], ["P", 0.023, 0.0008, 0.7149], ["O", 0.7007, 0.1589, 0.9268], ["O", 0.0762, 0.2557, 0.919], ["O", 0.7826, 0.7489, 0.9203], ["O", 0.1966, 0.6834, 0.8329], ["O", 0.4722, 0.1663, 0.9276], ["O", 0.6533, 0.2971, 0.9659], ["O", 0.9734, 0.7142, 0.8252], ["P", 0.0624, 0.0427, 0.7755], ["O", 0.2806, 0.5961, 0.6033], ["O", 0.6963, 0.818, 0.6007], ["O", 0.8436, 0.0737, 0.8449], ["O", 0.9942, 0.545, 0.6015], ["O", 0.3235, 0.2689, 0.9176], ["O", 0.0107, 0.5331, 0.9648], ["P", 0.3085, 0.1103, 0.7397], ["O", 0.9964, 0.9435, 0.8907], ["O", 0.2177, 0.0659, 0.7679], ["P", 0.2289, 0.3479, 0.9129], ["P", 0.3284, 0.4053, 0.7284], ["O", 0.3952, 0.3832, 0.786], ["O", 0.0652, 0.1619, 0.7904], ["O", 0.4596, 0.6087, 0.8584], ["O", 0.0946, 0.7552, 0.6899], ["O", 0.9708, 0.68, 0.9284], ["O", 0.3254, 0.1769, 0.9658], ["O", 0.5244, 0.0292, 0.6018], ["O", 0.479, 0.629, 0.6803], ["O", 0.4691, 0.5049, 0.967], ["O", 0.1547, 0.8013, 0.9661], ["P", 0.9984, 0.5284, 0.6347], ["O", 0.9353, 0.836, 0.7075], ["O", 0.4911, 0.4003, 0.6636], ["O", 0.961, 0.486, 0.8122], ["P", 0.9968, 0.8727, 0.8241], ["O", 0.9704, 0.9957, 0.9665], ["B", 0.5078, 0.6877, 0.8345], ["P", 0.8067, 0.6267, 0.934], ["O", 0.1261, 0.9901, 0.8361], ["O", 0.1681, 0.8671, 0.6019], ["O", 0.3467, 0.8142, 0.677], ["O", 0.9678, 0.3352, 0.7719], ["O", 0.8091, 0.6618, 0.9659], ["O", 0.0311, 0.0014, 0.602], ["O", 0.1288, 0.6719, 0.644], ["P", 0.078, 0.6551, 0.8145], ["O", 0.1687, 0.3543, 0.7412], ["O", 0.7215, 0.2821, 0.7918], ["O", 0.49, 0.7603, 0.6354], ["O", 0.2537, 0.3925, 0.8811], ["O", 0.2924, 0.3872, 0.6957], ["O", 0.3399, 0.6365, 0.9678], ["P", 0.6597, 0.162, 0.6172], ["O", 0.3548, 0.2766, 0.7343], ["O", 0.7016, 0.4838, 0.9247], ["O", 0.6557, 0.1554, 0.6469], ["O", 0.4669, 0.3727, 0.8608], ["P", 0.7662, 0.9188, 0.8481], ["O", 0.3245, 0.4942, 0.9275], ["P", 0.1967, 0.6955, 0.6783], ["O", 0.3037, 0.1375, 0.6022], ["P", 0.8535, 0.8903, 0.9018], ["O", 0.1297, 0.5721, 0.748], ["O", 0.8335, 0.9969, 0.9237], ["O", 0.8566, 0.4625, 0.647], ["P", 0.1676, 0.0018, 0.6166], ["O", 0.5348, 0.5445, 0.6022], ["P", 0.6783, 0.6775, 0.6153], ["P", 0.965, 0.7024, 0.7111], ["O", 0.1896, 0.3324, 0.6019], ["O", 0.0651, 0.4174, 0.6328], ["P", 0.3139, 0.1379, 0.9337], ["O", 0.0449, 0.7368, 0.7397], ["O", 0.1188, 0.7165, 0.7846], ["O", 0.7975, 0.1627, 0.6024], ["O", 0.5125, 0.0275, 0.9654], ["B", 0.3347, 0.5036, 0.9573], ["P", 0.408, 0.4662, 0.6723], ["P", 0.097, 0.671, 0.9445], ["O", 0.1983, 0.6709, 0.9249], ["P", 0.1229, 0.4391, 0.7612], ["O", 0.9789, 0.0009, 0.7469], ["P", 0.3453, 0.4646, 0.8019], ["P", 0.3744, 0.4352, 0.8586], ["O", 0.8413, 0.8315, 0.8362], ["O", 0.8932, 0.5205, 0.7656], ["O", 0.4381, 0.5492, 0.7365], ["O", 0.7313, 0.8599, 0.8802], ["O", 0.2044, 0.3721, 0.9684], ["O", 0.1978, 0.9938, 0.9276]]}, "definitions": "The barrier for holes is the channel's valence edge less the insulator's, and that for electrons is the insulator's conduction edge less the channel's. By our own rule, the glass's valence edge passes over one filled level for every 20 anions, which in oxides usually puts it 0.2 to 0.7 eV under the highest, and with nitrogen can put it further. Its conduction edge passes over up to as many empty levels that are spread over fewer than ten atoms.", "run_times": ["r²SCAN and HSE06 on the channel's crystal (8 atoms): 8 s on 16 vCPUs (Intel Xeon).", "melt, quench and vibrations of the glass with PET-MAD, 6 runs (109 atoms): 2,769 to 3,545 s each on 4 vCPUs (AMD EPYC).", "r²SCAN relaxation of the glass in the DFT code, 5 runs (109 atoms): 585 to 1,845 s each on 16 vCPUs (AMD EPYC, Intel Xeon).", "levels of the glass in the DFT code, once with HSE06 and twice with dielectric-dependent PBE0, 5 runs (109 atoms): 256 to 562 s each on 16 vCPUs (AMD EPYC, Intel Xeon).", "r²SCAN relaxation of the glass in the DFT code, with no result: 3,229 s on 16 vCPUs (Intel Xeon).", "melt and quench of the insulator on the channel with PET-MAD, 10 runs (282 atoms): 1,109 to 1,612 s each on 16 vCPUs (AMD EPYC, Intel Xeon).", "r²SCAN relaxation of the stack in the DFT code, 10 runs (378 atoms): 290 to 969 s each on 16 vCPUs (AMD EPYC, Intel Xeon)."]}